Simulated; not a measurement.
{"formula": "TmZn", "space_group": "Pm-3m", "property": "relaxed structure and ground state", "method": {"name": "RPBE", "program": "our DFT code", "in_general": "The crystal is relaxed with density functional theory in our DFT code, a plane-wave PAW code, using RPBE, a GGA functional, with spin. DFT starts from a learned potential's guess (PET-MAD or PET-OMat) where that lies near the starting structure, and from the starting structure too where the guess goes far. A few collinear magnetic orders are tried wherever a moment survives, and the relaxation keeps the starting symmetry unless such an order lowers it. All this is at 0 K, for perfectly ordered crystals, without zero-point energy, spin–orbit coupling, a Hubbard U or long-range dispersion forces.", "caveats": ["Holding 4f in the core can leave false steps in formation energy against La and Lu, which keep it in the valence. We haven't measured them in RPBE. A frozen 4f shell overstates the lanthanides' contraction. In our r²SCAN tests against measured cells, insulators' volumes were typically 2% too large with Pr or Nd and 1 to 2% too small with Dy to Tm, against 0.5% too large with Y, La or Lu.", "Our PAW files hold the 4f electrons of Tm in the core, as those of a trivalent ion, so its 4f moments and levels are left out unless a method treats that shell by name."]}, "notes": ["Tm is calculated as trivalent, with its 4f electrons held in the core, so their moment and levels are left out. Its PAW file is pslibrary's, regenerated by Quantum ESPRESSO 7.5's atomic code with an added f projector that was set by agreement with VASP.", "Holding 4f in the core can leave false steps in formation energy against La and Lu, which keep it in the valence. We haven't measured them in RPBE. A frozen 4f shell overstates the lanthanides' contraction. In our r²SCAN tests against measured cells, insulators' volumes were typically 2% too large with Pr or Nd and 1 to 2% too small with Dy to Tm, against 0.5% too large with Y, La or Lu."], "structure": {"cell": {"a": 3.565}, "sites": [["Tm", "1a", 0, 0, 0], ["Zn", "1b", 0.5, 0.5, 0.5]], "relaxed_in": "RPBE", "starting_structure": "a measured one from the Crystallography Open Database", "before_relaxation": {"space_group": "Pm-3m", "cell": {"a": 3.514}, "sites": [["Tm", "1a", 0, 0, 0], ["Zn", "1b", 0.5, 0.5, 0.5]]}}, "values": {"volume_Å3_per_atom": 22.66, "density_g_per_cm3": 8.59, "formation_energy_eV_per_atom": -0.348, "band_gap_eV": 0.0, "magnetic_order_without_4f_moments": "none"}, "measured": ["Measured at an unlisted temperature: a = 3.514 Å (Sov. J. Contemp. Phys. 25, 24, 1990; COD 1539463). The relaxed volume is 4.4% larger."], "notes_on_the_results": {"notes": ["Relaxed TmZn: space group Pm-3m, 2 atoms in the primitive cell, 22.66 Å³ per atom, 8.59 g/cm³", "Neighbours: Tm has 8 Zn at 3.09 Å and 6 Tm at 3.57 Å. Zn has 8 Tm at 3.09 Å [cube]. The shortest Zn–Zn distance is 3.57 Å.", "Formation energy: −0.348 eV per atom, from hcp Tm (space group P6_3/mmc) and hcp Zn (space group P6_3/mmc).", "Magnetism: no moments. No lower state came from starting with parallel or opposed spins. The first, coarse run had moments, which died in the relaxation. Tm's 4f moment is left out, since its 4f electrons are held in the core.", "Band gap (RPBE): none, so it is a metal. The density of states at the Fermi level, averaged over about 0.1 eV, is 0.94 per eV per atom."]}, "run_times": {"this_calculation": ["The learned potential PET-OMat, first guess at the structure, which DFT may not use (2 atoms): 7 s on 4 vCPUs (Intel Xeon).", "Our DFT code, RPBE single point, 13 runs: from 2 s (2 atoms, 1,372 k-points, light settings) to 13 s (4 atoms, 864 k-points, spin-polarised, light settings) on 4 vCPUs (Intel Xeon), summing to 77 s.", "Our DFT code, RPBE relaxation, 2 runs (2 atoms): 6 s (4,394 k-points, 2 steps) and 44 s (2,000 k-points, spin-polarised, 7 steps) on 4 vCPUs (Intel Xeon).", "Our DFT code, RPBE single point with band energies (2 atoms, 11×11×11 k-mesh, bands at 176 k-points): 4 s on 4 vCPUs (Intel Xeon).", "Together these used 9.2 vCPU-minutes."]}}